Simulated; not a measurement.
{"formula": "Au2Bi", "space_group": "Fd-3m", "property": "relaxed structure and formation energy", "method": {"name": "r²SCAN", "program": "dft", "known_error": "On compounds other than oxides and halides in our tests, it missed measured formation enthalpies by 0.06 eV per atom and volumes by 1.6% on average."}, "notes": ["A learned potential took the relaxation's first steps, and DFT finished it. No distortion of lower symmetry was looked for, except any that an order of spins or orbitals brings, so the crystal may be unstable against one.", "The values with spin–orbit coupling rest on a further run, with no atom moved. All the others leave it out. In our tests on four compounds of Pb, formation energies lay 0.12 eV per atom below measured enthalpies on average without the coupling, and 0.03 below with it.", "The hull is built from a list of measured and predicted phases of these elements, in the same method. Most of those were relaxed by a learned potential and then loosely by DFT, which in a few left the potential's cell as it was.", "In our tests the cohesive energies of 22 transition metals missed by 0.4 eV per atom on average, and a compound carries its elements' errors in proportion.", "Without spin–orbit coupling, which lowers free atoms of Tl, Pb, Bi and Po, the cohesive energy is too high.", "The states at the Fermi level are averaged over about 0.1 eV.", "The formation energy is relative to fcc Au and rhombohedral Bi.", "Our list of phases has no other structure of this formula, so none was compared."], "values": {"formation_energy_eV_per_atom": 0.019, "energy_above_hull_meV_per_atom": 27, "cohesive_energy_eV_per_atom": 3.02, "band_gap_eV": 0.0, "states_at_fermi_level_per_eV_per_atom": 0.21, "unenhanced_sommerfeld_coefficient_mJ_per_K2_per_mol_of_atoms": 0.5, "density_g_per_cm3": 15.49, "volume_Å3_per_atom": 21.54, "magnetic_order": "none", "formation_energy_with_spin_orbit_eV_per_atom": 0.058, "band_gap_with_spin_orbit_eV": 0.0, "states_at_fermi_level_with_spin_orbit_per_eV_per_atom": 0.25, "dimensions_of_bonding": 3, "is_polar": false, "nearest_neighbours_Å": {"Au–Au": 2.84, "Au–Bi": 3.33}, "neighbours": {"Au": "6 Au at 2.84 Å and 6 Bi at 3.33 Å [icosahedron]", "Bi": "12 Au at 3.33 Å and 4 Bi at 3.48 Å"}, "lowest_mixture_of_other_formulas": [{"formula": "AuBi", "space_group": "P6_3/mmc", "share_of_atoms": 0.667, "formation_energy_eV_per_atom": -0.012, "structure_is_from": "Alexandria"}, {"formula": "Au", "share_of_atoms": 0.333}], "energy_above_that_mixture_meV_per_atom": 27}, "measured": ["Measured at an unlisted temperature: a = 7.942 Å (Zeitschrift für Kristallographie 90, 322, 1935; COD 9013900). Cells that old were often given in kX units, and so may be 0.2% too short. The relaxed volume is 3.2% larger.", "The measured Debye temperature is 153 K, by low-temperature heat capacity, on a single crystal (Chen et al., arXiv:1512.02200, 2015).", "The measured superconducting critical temperature is about 1.7 K, by resistivity and heat capacity, on a single crystal (Chen et al., arXiv:1512.02200, 2015).", "The measured Sommerfeld coefficient is 2.3 mJ/K² per mole of formula units, by low-temperature heat capacity, on a single crystal (Chen et al., arXiv:1512.02200, 2015).", "Measured: Sommerfeld coefficient 0.767 mJ/(K² mol of atoms) (by low-temperature heat capacity, on a single crystal).", "Measured: density 15.5 g/cm³ (maldonite, natural mineral).", "Measured: density 15.891 g/cm³ (maldonite (Cu2Mg type), 298 K, X-ray diffraction).", "Measured: density 15.46 g/cm³ (maldonite, directly measured).", "Measured: volume 20.87 Å³/atom (diffraction)."], "structure": {"origin_choice": 2, "cell": {"a": 8.026}, "sites": [["Au", "16c", 0, 0, 0], ["Bi", "8b", 0.375, 0.375, 0.375]], "relaxed_in": "r²SCAN", "before_relaxation": {"source": "a measured one from the Crystallography Open Database", "space_group": "Fd-3m", "origin_choice": 2, "cell": {"a": 7.942}, "sites": [["Au", "16c", 0, 0, 0], ["Bi", "8b", 0.375, 0.375, 0.375]]}}, "notes_on_the_results": {"notes": ["The relaxed crystal is itself among the listed phases, one from the Materials Project, and the Materials Project or the COD lists a sample in its space group.", "No lower state came from starting with parallel spins.", "Its electrons could fill whole bands, but these overlap the next by at least 1.87 eV."]}, "run_times": {"relaxation_and_ground_state": ["r²SCAN single point, 4 runs (6 atoms): from 3 s (6×6×6 k-mesh, light settings) to 17 s (4×4×4 k-mesh, spin-polarised) on 4 vCPUs (Intel Xeon), summing to 40 s.", "r²SCAN relaxation, 2 runs (6 atoms): 27 s (9×9×9 k-mesh, 4 steps) and 29 s (7×7×7 k-mesh, 5 steps) on 4 vCPUs (Intel Xeon).", "r²SCAN single point with band energies (6 atoms, 7×7×7 k-mesh, bands at 72 k-points): 12 s on 4 vCPUs (AMD EPYC).", "r²SCAN single point with density of states (6 atoms, 5×5×5 k-mesh, 10×10×10 k-mesh for the density of states): 6 s on 4 vCPUs (AMD EPYC).", "r²SCAN+SOC single point with density of states (6 atoms, 5×5×5 k-mesh, 10×10×10 k-mesh for the density of states): 13 s on 16 vCPUs (AMD EPYC).", "Together these used 11 vCPU-minutes."]}}